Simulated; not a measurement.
{"fragment": "Br", "formula": "Br", "covered_by": "I*, 7 in the cell, or 6.2 a nm²", "face": "Mo(110)", "about": "Part of a network of reactions for the thermal atomic layer deposition of Mo on itself. The slab was cut from the crystal at rev-vdW-DF2's lattice (a = 3.149 Å), and is 6.7 Å thick, with its lowest 50% of atoms held. In rev-vdW-DF2's tests of this slab with Cl, CO and an adatom, a finer k-mesh than the energies' moved an energy of adsorption by up to 0.03 eV (1.5%), a wider cell (where the site was the same) by 0.02 eV (0.8%), and more held layers by 0.02 eV (0.9%), where the percentages are of those energies' mean size. ", "method": "Plane-wave PAW DFT in our DFT code. rev-vdW-DF2 made the structures and vibrations, from starts that learned potentials proposed, and r²SCAN+rVV10, optB88-vdW and RPBE are single points on those structures. optB88-vdW is close kin to rev-vdW-DF2, so their agreement shows little. RPBE has no dispersion, so it binds large fragments too weakly, to the slab and to each other. A star marks what is adsorbed. Energies are electronic, with no zero-point energy unless they say so. PET-MAD ran with D3 dispersion. The slab is Mo64, with its lowest 32 atoms held, in a cell of 1.12 nm² by 22.5 Å, with a dipole correction. Its k-mesh is 2×2 shifted for structures and 3×3 for energies, which are extrapolated from a Gaussian smearing of 0.2 eV. Each energy had a search for lower electronic states. rev-vdW-DF2's also tested for a magnet, and the other methods have spin only where it found one. In a bond or a structure the slab's atoms are marked (s) and the layer's (l), and z is from the slab's highest atom under the layer alone. Atoms count as bonded within 1.22 times the sum of their covalent radii plus 0.1 Å, and hollows of different stacking aren't told apart. Wavenumbers are with the slab held still, so by the reduced mass the stretch of a bond to one of its atoms is too low, by up to about half where that atom is much the lighter. The layer is held still too, so the stretch of a heavy atom's bond to one of its light atoms can be several times too low. The layer's copies are spectators, and whatever the equation names is added to them. Every structure has that same count, which stay whole on the slab but are arranged anew, and its energy is taken against the layer alone, as its own search arranged it, which needn't be the lowest way. What is added can squeeze the spectators into the rest of a small cell, which can cost more than on a wide face at this coverage. Only a metal atom that is added, bare or in a complex, may bond to spectators, and not if one of its ligands is their like. Any other bond to one counts as another species, and so as another step. Whether such a layer would form, or last at a process's temperature, isn't tested here.", "the_layer_alone_in_rev-vdW-DF2": {"copies_by_their_bonds": {"I to 3 Mo": 6, "I to 4 Mo": 1}}, "known_errors": ["Against 9 binding energies of H, O and small molecules on Ru, Rh and Ir, derived from measurements, the mean absolute error was 0.33 eV (29% of the mean size) in rev-vdW-DF2, 0.49 (43%) in r²SCAN+rVV10, 0.33 (29%) in optB88-vdW and 0.29 (25%) in RPBE. In rev-vdW-DF2, all of them were too strong. RPBE's error is mostly that of NH₃ and two alkanes, which it binds too weakly or not at all. In rev-vdW-DF2, 7 differences between them of over 0.2 eV (0.61 on average) were 25% off, and 100% had the right sign. So rev-vdW-DF2 missed our pass mark (0.2 eV and 25%, with differences under 50% off and 85% right in sign). Trends between faces are barely tested. No measured case had a halogen, a precursor or a large ligand, or was on Mo or a compound.", "That check is of clean faces. Among spectators only two values were checked, water's binding among O on Ru and CO's barrier to burning among O on Rh (with 0.44 of a layer, against the measured 0.5), and the mean absolute error was 0.18 eV (20% of the mean size) in rev-vdW-DF2, 0.33 (37%) in r²SCAN+rVV10, 0.18 (21%) in optB88-vdW and 0.27 (30%) in RPBE. These are too few for a pass.", "A lower arrangement may exist. A fragment that is no step's reactant has seldom had such a start.", "Of 161 random states and tops on covered faces, a search twice as long from another seed found one lower by over 0.1 eV for 29 (18%), by 1.12 eV at most, and only a higher one for 25. It found one for 1 of the 2 that had none.", "In 14 random cases with no spin in the narrower cells, VASP's r²SCAN+rVV10 gave the saddles' heights over their two ends within 0.008 eV of this program's on average (1.0% of their mean size), and 0.04 eV at worst."], "search": "The learned potential PET-MAD relaxed 72 starts, and then 32 changes to the lowest. Another learned potential relaxed the lowest again. DFT relaxed 1 of the proposed structures.", "reaction": "Br(g) → Br*", "its_energy_eV": {"covered": {"rev-vdW-DF2": -3.44, "r²SCAN+rVV10": -3.55, "optB88-vdW": -3.41, "RPBE": -2.59, "range": "0.96 eV, 30% of their mean size (0.14 eV without RPBE)", "signs": "agree"}, "clean": {"rev-vdW-DF2": -4.06, "r²SCAN+rVV10": -4.24, "optB88-vdW": -4.02, "RPBE": -3.45}}, "rise_from_the_clean_face_eV": {"rev-vdW-DF2": 0.61, "r²SCAN+rVV10": 0.69, "optB88-vdW": 0.61, "RPBE": 0.86, "range": "0.25 eV, 36% of their mean size (0.08 eV without RPBE)", "signs": "agree"}, "in_rev-vdW-DF2": {"bonded": "Br to 3 Mo", "bonded_on_the_clean_face": "Br to 3 Mo", "bonds_to_the_slab_Å": {"Br1–Mo(s)": [2.59, 2.76, 2.76]}, "bader_charge_e": -0.5, "work_function_eV": {"the_layer_alone": 4.12, "with_it": 4.11}, "wavenumbers_cm-1": "95 96 160", "to_the_nearest_spectators_Å": ["Br1–I(l) 3.70", "Br1–I(l) 3.70", "Br1–I(l) 3.94"], "structure_Å": "Br1 0.00 0.00 2.02; Mo(s) -1.73 -0.70 -0.01; Mo(s) 1.06 -0.75 -0.22; Mo(s) 0.08 1.86 -0.02; I(l) 0.15 3.69 2.23; I(l) -3.43 -1.37 2.23; I(l) 3.76 1.17 2.23"}, "run_times": ["a search for a fragment's layers with the learned potential PET-MAD (74 atoms): 528 s on 16 vCPUs (AMD EPYC).", "anneals by molecular dynamics, and relaxations with a learned potential, and not DFT (71 atoms): 73 s on one shared H100.", "relaxations with a learned potential, and not DFT, 2 runs (71 to 72 atoms): 1 s each on one shared H100.", "rev-vdW-DF2 relaxation of a slab in our DFT code, 5 runs (71 to 72 atoms): 49 to 130 s each on 16 vCPUs (AMD EPYC, Intel Xeon).", "rev-vdW-DF2 single point on a slab in our DFT code, with a search for lower electronic states, 3 runs (71 to 72 atoms): 50 to 861 s each on 16 vCPUs (AMD EPYC, Intel Xeon).", "a search for a fragment's poses with the learned potential PET-MAD (65 atoms): 26 s on 16 vCPUs (AMD EPYC).", "a search for a fragment's poses among spectators with the learned potential PET-MAD (72 atoms): 161 s on 16 vCPUs (AMD EPYC).", "r²SCAN+rVV10 single point on a slab in our DFT code, with a search for lower electronic states, 2 runs (71 to 72 atoms): 153 to 246 s each on 16 vCPUs (AMD EPYC).", "optB88-vdW single point on a slab in our DFT code, with a search for lower electronic states, 2 runs (71 to 72 atoms): 46 to 77 s each on 16 vCPUs (AMD EPYC, Intel Xeon).", "RPBE single point on a slab in our DFT code, with a search for lower electronic states, 2 runs (71 to 72 atoms): 39 to 42 s each on 16 vCPUs (AMD EPYC).", "rev-vdW-DF2 force constants of an adsorbate by finite differences in our DFT code (72 atoms): 176 s on 16 vCPUs (Intel Xeon)."]}